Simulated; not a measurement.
{"formula": "SrNi2Ti2O7", "space_group": "Fmm2", "property": "magnetic ground state among collinear orders", "method": {"name": "r²SCAN+U (U = 2.4 eV on Ni and 1.4 eV on Ti)", "program": "dft", "known_error": "On oxides and halides with a U in our tests, it told rightly whether a magnet has a net moment or is an antiferromagnet in 158 of 184, missed measured ordered moments by 0.3 μB on average, and gave an order to 10 of 11 that really have none. Its competing phases and elements may have used any of our builds. Put on one zero, their energies agreed within 0.13 meV per atom in nine of ten, but about one magnetic run in fifty ended in another state."}, "notes": ["The moments are spins alone, and a site's is that within a sphere whose radius is about 0.4 of its atom's shortest bond.", "A label such as O3 counts that element's sites, in the structure's order.", "In our tests on oxides of divalent Mn or Ni, the gap in r²SCAN with a U was mostly too narrow, by up to 1.8 eV."], "caution": "Some of these results are doubtful; see the notes after them.", "structure": {"cell": {"a": 5.697, "b": 16.204, "c": 5.732}, "sites": [["Sr", "4a", 0, 0, 0], ["Ni", "8b", 0.25, 0.25, 0.2183], ["Ti", "8c", 0, 0.1161, 0.5056], ["O", "4a", 0, 0, 0.4599], ["O", "8c", 0, 0.237, 0.466], ["O", "16e", 0.2455, 0.1174, 0.7187]], "relaxed_in": "r²SCAN+U (U = 2.4 eV on Ni and 1.4 eV on Ti)", "starting_structure": "a calculated one from the Alexandria database"}, "values": {"magnetic_order": "antiferromagnetic", "kind_of_order_is_decided_in_this_method": true, "net_moment_μB_per_formula_unit": 0.0, "site_moments_μB": {"Ni": [1.65, -1.65], "O3": [0.04, -0.04]}, "list_of_orders": [{"order": "the ground state's order (spins opposed in half of the Ni–Ni pairs at 2.85 Å, all at 3.98 Å, all at 4.09 Å and none at 8.13 Å)", "energy_meV_per_magnetic_atom": -60}, {"order": "spins opposed in half of the Ni–Ni pairs at 2.85 Å, all at 3.98 Å, all at 4.09 Å and all at 8.13 Å", "energy_meV_per_magnetic_atom": -60}, {"order": "spins opposed in half of the Ni–Ni pairs at 2.85 Å, none at 3.98 Å, all at 4.09 Å and none at 8.13 Å", "energy_meV_per_magnetic_atom": -30}, {"order": "spins opposed in half of the Ni–Ni pairs at 2.85 Å, none at 3.98 Å, all at 4.09 Å and all at 8.13 Å", "energy_meV_per_magnetic_atom": -30}, {"order": "parallel spins", "energy_meV_per_magnetic_atom": 0}]}, "ground_state": {"method": "r²SCAN+U", "program": "dft", "energy_above_hull_meV_per_atom": 45}, "notes_on_the_results": {"notes": ["By their coarse meshes of k-points, the list's energies can be several meV off.", "The crystal's relaxation began in space group Imm2 with 12 atoms in the primitive cell, and didn't keep that symmetry.", "Spins are opposed in all of the Ni–Ni pairs at 2.85 Å and in none at 2.87 Å. The spins form alternating (100) layers, 2.8 Å apart. The pairs that O bridges at over 140° are Ni–O–Ni at 4.04 Å (168°), all opposed.", "This is the lowest state found from 11 collinear starts. The list's distances and energies, per Ni, are from rougher runs with fewer k-points, on the structure to which parallel spins first relaxed. With the two compared states relaxed and with the full k-points, this state lies 63 meV per Ni below parallel spins. The list leaves out further states, from −30 up.", "Parallel spins gain 8.7 meV per Ni by a distortion that changes the crystal's symmetry, to which an opposed order led, and the comparison allows for that."]}}